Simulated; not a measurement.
{"formula": "Cs2YbFe(CN)6", "space_group": "Fm-3m", "property": "Bader charges", "method": {"name": "r²SCAN, with Bader's analysis of the density", "program": "our DFT code", "known_error": "In our tests on over 100 crystals, our DFT code's and VASP's mean charges of an element differed by 0.01 e in the median, and by about 0.3 e at most, in perchlorates, where our DFT code's match a calculation with all the electrons."}, "notes": ["A Bader charge is not an oxidation state: in a salt it's usually smaller, and in an alloy it also counts how the atoms share the space.", "Our own script averages the atoms' charges, and gives any maximum of the density on a bond between two like atoms of a non-metal or metalloid to those atoms.", "The values leave out spin–orbit coupling.", "The remaining notes are on the crystal's structure and ground state.", "r²SCAN binds trivalent Yb too weakly, by about 0.6 eV for each Yb atom beyond its usual error, and divalent YbCl₂ by 0.4, in our tests against measurement.", "r²SCAN puts ytterbium's filled 4f states too high, so the real gap may be much wider than r²SCAN's.", "With spin–orbit coupling a gap in r²SCAN is usually too narrow, so it needn't be nearer the real one than the gap without."], "structure": {"cell": {"a": 10.825}, "sites": [["Cs", "8c", 0.25, 0.25, 0.25], ["Yb", "4a", 0, 0, 0], ["Fe", "4b", 0.5, 0.5, 0.5], ["C", "24e", 0.327, 0, 0], ["N", "24e", 0.2188, 0, 0]], "relaxed_in": "r²SCAN", "starting_structure": "a calculated one from the Open Quantum Materials Database"}, "values": {"mean_charges_e": {"Cs": 0.92, "Yb": 1.79, "Fe": 1.05, "C": 0.81, "N": -1.59}, "mean_basin_volumes_Å3": {"Cs": 42.9, "Yb": 14.4, "Fe": 7.8, "C": 10.7, "N": 23.2}}, "ground_state": {"method": "r²SCAN", "program": "our DFT code", "energy_above_hull_meV_per_atom": 0, "magnetic_order": "none"}, "run_times": {"this_property": ["Our DFT code, r²SCAN single point with Bader charges (16 atoms, 5×5×5 k-mesh): 37 s on 4 vCPUs (Intel Xeon)."]}}